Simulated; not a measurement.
{"material": "amorphous SiO₂/largely crystalline HfO₂ with an oxide layer of 50% Pb and 50% Ti", "family": "dipole layers between amorphous silica and largely crystalline hafnia", "design": {"dopant": "Ti", "codopant": "Pb", "share": 50}, "added_cations_1e14_per_cm2": {"Pb": 3.63, "Ti": 3.63}, "method": "Learned potentials made this structure. NEP89 quenched the two films, and PET-MAD relaxed them, and then, with every mass set to 25 u, melted the middle of the stack at 5000 K, held it at 3200 K for 4.5 ps, cooled it to 1400 K in 9 ps and then to 100 K, and relaxed it. r²SCAN at 500 eV (PAW, Γ point, dipole correction) then relaxed it for up to 12 steps, towards 0.12 eV/Å. Atoms tagged 0 stayed where the potentials put them, and those tagged 2 moved as one body. The undoped stacks' and crystalline oxides' values were calculated beforehand in the DFT code, with the same PAW files. A threshold shift is the vacuum step of a blank, which is the same stack with a layer of HfO₂, less this stack's.", "check_against_measurements": "This method missed its check: for six elements, differences between mean shifts were 0.32 V off, where 0.25 was allowed and predicting no change gives 0.44. That supports a large change's direction, and not its size. The other quantities are unchecked. No measured shift was compared for Pb. Measured with Ti alone, in other stacks: about +0.25 V for 1 nm of its oxide (Maeng et al., Applied Physics Letters 96, 082905, 2010).", "limits": "There is no silicon channel, gate metal or fixed charge, and the layer was put at the interface by hand. The potentials have no explicit long-range electrostatics. PET-MAD's energies favour large dipoles more than r²SCAN's do, so it probably exaggerates differences between layers. The slab's free faces can set its gap. The melt's height is fixed by an assumed volume for each oxide, which the added thickness mostly repeats.", "note": "This is one small glass. Its step scatters from glass to glass by 0.6 to 1.2 V, depending on the layer, so only the mean of many is a prediction. A state's shares are as the DFT code divides it among the atoms, and another division would give other shares.", "zero_of_the_shifts": "The blank only adds HfO₂ to HfO₂, which should shift nothing, yet its vacuum step lies 0.26 ± 0.05 V from that of the stack with no layer, for an unknown cause. So the zero of these shifts is unsure by about that much, and those from the blank were mostly more negative than the measured ones.", "threshold_shift_of_all_cells_V": {"mean": -0.456, "standard_error": 0.061, "cells": 127, "mean_from_the_stack_with_no_layer": -0.196}, "r2SCAN": {"vacuum_step_hafnia_less_silica_eV": -1.213, "slab_gap_eV": 3.027, "highest_filled_state_shares": {"O": 0.94, "Si": 0.0, "Hf": 0.04, "Pb": 0.01, "Ti": 0.01}, "lowest_empty_state_shares": {"O": 0.19, "Si": 0.0, "Hf": 0.02, "Pb": 0.01, "Ti": 0.79}, "threshold_shift_V": -0.482, "largest_force_left_eV_per_angstrom": 1.873, "dopants": {"Pb": {"effective_coordination_number": 2.82, "oxygen_bond_angstrom": 2.251, "share_of_its_oxygens_on_Si": 0.33, "share_of_its_oxygens_on_Hf": 0.5}, "Ti": {"effective_coordination_number": 4.05, "oxygen_bond_angstrom": 1.858, "share_of_its_oxygens_on_Si": 0.07, "share_of_its_oxygens_on_Hf": 0.71}}, "Si_O_Si_bridges": 45, "oxygens_on_one_Si": 6, "O_O_bonds": 0}, "structure_from_the_learned_potentials": {"cell_angstrom": [10.5, 10.5, 29.0], "elements": "O O O O O Si Si O O O O O O O Si O O Si O O O Si Si Si Si O O Si O O O Si O Si O O O O O O O Si O O O Si O Si O O Si Si O O Si O Si O O Si Si O O O Si O Si O O Si O Si O O O O Hf Hf O Hf Hf O O O O O O O O Hf O O Hf Hf O Hf O Hf Hf O O O Hf O Hf Hf O Hf O Hf O O O O Hf O Hf Hf O Hf O Hf O Hf O O O O O O O O O O O O O O O Hf Hf Hf O O O O O Pb O O Pb O Ti Ti Ti Pb Ti Pb O O O O O O", "tags": "00010000110000011110000101110100111110010010011010111110110100111001111021121221221111122221212221111121122211212212122211121112221211222121211211111111111111111111", "positions_angstrom": [[8.595, 2.858, 5.026], [7.49, 2.323, 7.336], [4.572, 2.184, 7.62], [4.75, 4.126, 11.953], [8.938, 7.068, 8.277], [7.246, 3.088, 5.927], [4.482, 1.883, 6.031], [7.182, 4.684, 6.21], [7.939, 2.912, 11.431], [4.389, 0.243, 9.388], [0.291, 10.341, 7.69], [3.583, 8.041, 5.574], [9.866, 8.601, 5.984], [5.073, 6.066, 6.138], [10.054, 2.414, 5.628], [10.017, 4.39, 11.45], [2.07, 4.145, 11.602], [4.678, 1.798, 9.197], [3.586, 2.559, 10.103], [5.875, 2.416, 5.347], [7.478, 7.368, 6.176], [3.532, 6.531, 6.178], [8.811, 2.454, 8.258], [3.782, 9.051, 11.85], [6.568, 6.095, 6.713], [8.841, 3.785, 9.127], [1.735, 10.321, 9.902], [5.67, 0.009, 13.418], [2.935, 6.519, 7.699], [3.535, 5.048, 9.676], [10.207, 0.818, 5.29], [3.209, 9.513, 6.162], [4.527, 0.517, 14.426], [1.51, 7.76, 12.853], [0.854, 9.088, 12.227], [2.956, 10.446, 12.099], [9.039, 1.171, 9.17], [2.65, 5.409, 5.364], [6.499, 6.269, 8.334], [6.144, 2.013, 9.881], [4.184, 0.282, 5.786], [2.167, 3.931, 5.905], [1.021, 5.561, 9.551], [8.343, 9.506, 7.803], [10.048, 2.59, 7.238], [7.686, 6.764, 9.336], [6.161, 1.428, 12.636], [9.527, 10.202, 8.7], [7.916, 5.642, 10.51], [0.786, 3.398, 5.202], [3.583, 3.975, 10.91], [1.412, 10.486, 11.526], [9.652, 9.355, 10.059], [3.588, 8.538, 10.316], [0.927, 5.194, 11.131], [2.064, 4.099, 7.54], [3.142, 9.733, 9.3], [3.138, 7.854, 12.747], [1.741, 9.798, 5.566], [8.588, 4.188, 10.647], [8.673, 8.107, 7.008], [3.147, 9.31, 7.764], [0.921, 6.478, 12.082], [5.27, 9.419, 12.273], [8.31, 9.13, 10.999], [3.262, 2.797, 5.501], [2.335, 5.307, 8.61], [7.344, 8.114, 10.154], [7.637, 0.13, 11.104], [6.981, 1.589, 11.198], [8.671, 8.594, 12.433], [0.245, 10.005, 6.1], [3.971, 2.732, 23.907], [4.986, 4.546, 18.221], [5.632, 0.903, 18.498], [1.53, 2.731, 23.968], [9.486, 0.993, 19.694], [2.679, 4.48, 23.542], [9.179, 7.98, 21.954], [10.264, 7.469, 16.006], [0.091, 6.23, 22.444], [9.22, 9.735, 23.904], [5.014, 6.202, 20.357], [2.532, 5.956, 19.647], [6.966, 6.142, 14.515], [5.168, 9.695, 20.333], [2.76, 9.982, 19.772], [9.219, 2.735, 23.906], [6.778, 2.732, 23.961], [2.678, 0.98, 23.541], [6.459, 0.983, 22.143], [0.222, 4.595, 18.369], [7.925, 4.482, 23.535], [3.86, 4.408, 19.901], [1.53, 9.729, 23.966], [0.092, 2.732, 22.438], [9.182, 0.989, 21.95], [1.659, 9.927, 17.903], [3.976, 1.085, 19.725], [7.312, 7.699, 19.554], [6.789, 9.714, 14.246], [3.126, 9.278, 16.46], [2.678, 7.979, 23.544], [10.378, 9.699, 20.342], [9.244, 8.11, 19.754], [5.34, 6.233, 22.434], [6.455, 4.483, 22.144], [7.926, 7.981, 23.536], [6.938, 7.066, 16.962], [6.45, 3.012, 18.091], [3.931, 0.983, 21.956], [1.846, 6.546, 16.809], [6.779, 6.233, 23.959], [3.972, 9.735, 23.913], [6.355, 9.39, 18.684], [3.93, 7.986, 21.957], [3.477, 8.008, 19.9], [7.928, 0.983, 23.533], [1.207, 0.981, 22.152], [0.094, 9.73, 22.437], [10.206, 6.256, 20.281], [9.292, 4.323, 19.784], [5.209, 2.794, 20.275], [5.341, 2.732, 22.435], [1.648, 8.104, 18.889], [7.443, 4.87, 19.373], [10.373, 2.729, 20.394], [1.205, 4.483, 22.156], [1.532, 6.23, 23.974], [3.974, 6.233, 23.91], [8.272, 9.966, 18.976], [6.779, 9.733, 23.962], [4.796, 7.88, 18.443], [6.044, 9.544, 16.706], [9.176, 4.488, 21.951], [3.928, 4.486, 21.954], [9.22, 6.232, 23.915], [0.41, 1.023, 18.277], [1.207, 7.977, 22.155], [4.733, 0.501, 16.427], [5.34, 9.733, 22.438], [6.199, 6.216, 18.611], [0.466, 1.186, 11.947], [6.456, 7.983, 22.145], [3.139, 0.951, 17.665], [8.221, 3.52, 14.114], [1.336, 7.624, 14.466], [8.987, 9.999, 14.037], [0.443, 9.289, 16.496], [8.596, 8.2, 15.271], [10.386, 2.849, 13.365], [7.411, 4.206, 16.803], [6.64, 7.753, 15.365], [1.058, 6.291, 18.53], [2.973, 7.676, 15.704], [1.538, 2.852, 17.514], [8.146, 4.898, 15.294], [5.678, 3.567, 13.925], [2.727, 2.808, 19.454], [4.634, 7.356, 15.282], [9.806, 5.534, 15.476], [8.234, 2.442, 18.974], [9.868, 7.252, 17.991], [5.605, 2.281, 16.386]]}, "structure_after_r2SCAN": {"cell_angstrom": [10.5, 10.5, 29.0], "elements": "O O O O O Si Si O O O O O O O Si O O Si O O O Si Si Si Si O O Si O O O Si O Si O O O O O O O Si O O O Si O Si O O Si Si O O Si O Si O O Si Si O O O Si O Si O O Si O Si O O O O Hf Hf O Hf Hf O O O O O O O O Hf O O Hf Hf O Hf O Hf Hf O O O Hf O Hf Hf O Hf O Hf O O O O Hf O Hf Hf O Hf O Hf O Hf O O O O O O O O O O O O O O O Hf Hf Hf O O O O O Pb O O Pb O Ti Ti Ti Pb Ti Pb O O O O O O", "tags": "00010000110000011110000101110100111110010010011010111110110100111001111021121221221111122221212221111121122211212212122211121112221211222121211211111111111111111111", "positions_angstrom": [[8.595, 2.858, 5.026], [7.49, 2.323, 7.336], [4.572, 2.184, 7.62], [4.62, 4.303, 12.038], [8.938, 7.068, 8.277], [7.246, 3.088, 5.927], [4.482, 1.883, 6.031], [7.182, 4.684, 6.21], [7.763, 3.051, 11.558], [4.456, 0.208, 9.381], [0.291, 10.341, 7.69], [3.583, 8.041, 5.574], [9.866, 8.601, 5.984], [5.073, 6.066, 6.138], [10.054, 2.414, 5.628], [9.968, 4.401, 11.438], [2.001, 3.913, 11.436], [4.77, 1.756, 9.178], [3.754, 2.525, 10.157], [5.875, 2.416, 5.347], [7.478, 7.368, 6.176], [3.532, 6.531, 6.178], [8.811, 2.454, 8.258], [4.124, 8.844, 11.845], [6.568, 6.095, 6.713], [8.755, 3.74, 9.189], [1.868, 9.978, 9.999], [5.768, 0.049, 13.399], [2.935, 6.519, 7.699], [3.526, 5.028, 9.677], [10.207, 0.818, 5.29], [3.209, 9.513, 6.162], [4.624, 0.203, 14.534], [1.885, 7.438, 12.887], [1.143, 8.8, 12.424], [3.226, 10.188, 12.113], [9.054, 1.17, 9.162], [2.65, 5.409, 5.364], [6.499, 6.269, 8.334], [6.256, 1.957, 9.817], [4.184, 0.282, 5.786], [2.167, 3.931, 5.905], [1.004, 5.519, 9.517], [8.343, 9.506, 7.803], [10.048, 2.59, 7.238], [7.681, 6.8, 9.342], [5.986, 1.447, 12.544], [9.527, 10.202, 8.7], [7.891, 5.684, 10.515], [0.786, 3.398, 5.202], [3.579, 3.952, 10.893], [1.658, 10.168, 11.624], [9.672, 9.376, 10.08], [3.928, 8.405, 10.288], [0.889, 5.052, 11.069], [2.064, 4.099, 7.54], [3.306, 9.587, 9.327], [3.518, 7.595, 12.733], [1.741, 9.798, 5.566], [8.541, 4.22, 10.699], [8.673, 8.107, 7.008], [3.147, 9.31, 7.764], [1.193, 6.282, 12.033], [5.572, 9.316, 12.341], [8.322, 9.174, 11.023], [3.262, 2.797, 5.501], [2.335, 5.307, 8.61], [7.352, 8.178, 10.132], [7.729, 0.212, 11.201], [6.972, 1.623, 11.235], [8.662, 8.552, 12.431], [0.245, 10.005, 6.1], [4.908, 1.746, 23.765], [5.929, 3.613, 18.124], [6.631, -0.038, 18.283], [2.467, 1.745, 23.826], [10.428, 0.03, 19.572], [3.616, 3.494, 23.4], [10.116, 6.994, 21.811], [10.716, 6.783, 15.869], [1.028, 5.244, 22.301], [10.157, 8.749, 23.761], [5.878, 5.209, 20.242], [3.442, 4.91, 19.353], [7.673, 5.036, 14.272], [6.241, 8.844, 20.183], [3.741, 8.895, 19.648], [10.156, 1.748, 23.764], [7.715, 1.746, 23.818], [3.615, -0.006, 23.399], [7.396, -0.003, 22.0], [1.156, 3.597, 18.178], [8.862, 3.496, 23.392], [4.755, 3.386, 19.754], [2.466, 8.742, 23.824], [1.029, 1.746, 22.295], [10.119, 0.002, 21.808], [2.553, 8.923, 17.828], [4.962, 0.048, 19.565], [8.268, 6.766, 19.349], [6.984, 10.082, 14.338], [3.835, 8.222, 16.244], [3.615, 6.993, 23.401], [11.351, 8.714, 20.183], [10.231, 7.128, 19.608], [6.278, 5.246, 22.291], [7.392, 3.497, 22.001], [8.863, 6.995, 23.393], [7.684, 5.808, 16.765], [7.405, 2.099, 17.998], [4.868, -0.003, 21.814], [2.788, 5.53, 16.5], [7.716, 5.247, 23.817], [4.909, 8.749, 23.771], [7.308, 8.476, 18.495], [4.867, 7.0, 21.814], [4.327, 6.9, 19.747], [8.865, -0.003, 23.391], [2.144, -0.005, 22.01], [1.031, 8.744, 22.294], [11.115, 5.264, 20.141], [10.255, 3.345, 19.636], [6.141, 1.797, 20.128], [6.278, 1.746, 22.292], [2.483, 7.057, 18.738], [8.388, 3.902, 19.212], [11.337, 1.766, 20.26], [2.142, 3.497, 22.014], [2.468, 5.244, 23.832], [4.911, 5.246, 23.768], [9.239, 8.994, 18.81], [7.716, 8.747, 23.819], [5.705, 6.928, 18.377], [6.847, 8.5, 16.492], [10.113, 3.502, 21.809], [4.864, 3.5, 21.811], [10.157, 5.245, 23.772], [1.401, 0.085, 18.208], [2.144, 6.99, 22.012], [5.73, -0.268, 16.184], [6.277, 8.747, 22.295], [7.107, 5.272, 18.602], [0.78, 0.894, 12.082], [7.394, 6.997, 22.002], [4.102, -0.129, 17.558], [9.451, 2.545, 14.036], [1.821, 7.016, 14.459], [9.229, 9.69, 14.211], [1.08, 8.399, 16.607], [9.01, 7.446, 15.09], [11.453, 2.426, 13.529], [8.527, 3.074, 16.667], [7.27, 6.631, 15.32], [1.944, 5.293, 18.183], [3.646, 6.753, 15.385], [2.546, 1.794, 17.345], [9.003, 3.872, 15.133], [5.658, 3.875, 13.908], [3.665, 1.784, 19.3], [5.361, 6.292, 14.948], [10.526, 4.84, 15.296], [9.192, 1.467, 18.891], [10.694, 6.205, 17.81], [6.399, 1.558, 16.334]]}, "run_times": ["melt and quench of 2 cells with the learned potential PET-MAD, 64 runs (164 atoms): 3,334 to 6,077 s each on 4 vCPUs (AMD EPYC).", "r²SCAN relaxation, 127 runs (164 atoms): 115 to 1,108 s each on 16 vCPUs (AMD EPYC, Intel Xeon).", "HSE06 single point, 4 runs (164 atoms): 477 to 693 s each on 16 vCPUs (AMD EPYC)."]}